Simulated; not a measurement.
{"formula": "CaTi8S16", "space_group": "P-3m1", "property": "orbital make-up of the electronic states", "method": {"name": "r²SCAN+rVV10, with Löwdin's projections of the states", "program": "our DFT code", "known_error": "In our tests on 61 crystals, our DFT code and VASP agreed within 0.05 eV on a centre and 1 point on a share nine times in ten, but another choice of orbitals often changes a share by 10 to 60% of itself, and typically moves a centre by 0.1 eV, or by 0.3 for an early metal's d and 0.7 for a metal's p."}, "notes": ["Our DFT code projects the states on free atoms' orbitals, made orthogonal by Löwdin's method, and our own script averages over energy, so counts and shares are approximate.", "A shell's centre is the mean energy of the middle 80% of its filled states, over all its element's atoms, and its marks are the means around their 10% and 90% points. Its count includes its share of the bonds, so a formally empty shell has one too.", "Energies are from the Fermi level, and states are counted down to −17 eV. A shell may have gaps between its marks, so its centre is a mean and needn't be a level. Weight in a distant band can pull a mark far out, and the centre too.", "Densities of states are of both spins, and are converged to about 5%, except beside narrow peaks and in dips. Those at the Fermi level are averaged over about 0.1 eV, so beside a steep edge they take in its tail.", "The rest of the states lies in shells that aren't named, such as most elements' outer s, or in no orbital, as between the atoms. Most metals' empty p shells aren't projected on, so their neighbours' counts and shares take in part of that weight.", "The empty d shell of Ca is projected on for the shares, and not for the counts.", "The d shell of Ca is wide enough to take in part of the neighbours' states, so its weight at the Fermi level can be too high."], "values": {"filled_shells": {"Ti 3d": {"electrons_per_atom": 2.7, "centre_eV": null, "lower_mark_eV": null, "upper_mark_eV": -1.3}, "S 3p": {"electrons_per_atom": 4.6, "centre_eV": -3.57, "lower_mark_eV": -5.3, "upper_mark_eV": -1.9}}, "states_at_the_fermi_level_per_eV_per_atom": 0.43, "mean_states_per_eV_per_atom_in_ranges_from_the_fermi_level": {"−1.5 to 0 eV": 0.14, "−0.3 to 0 eV": 0.26, "0 to 0.3 eV": 0.61, "0 to 1.5 eV": 0.93}, "shares_at_the_fermi_level_percent": {"Ti 3d": 79, "S 3p": 16, "Ca 3d": 1, "the rest": 5}, "states_at_the_fermi_level_per_eV_per_atom_of_its_element": {"Ca 3d": 0.073, "Ti 3d": 1.05, "S 3p": 0.11}}, "structure": {"cell": {"a": 6.824, "c": 12.525}, "sites": [["Ca", "1a", 0, 0, 0], ["Ti", "2c", 0, 0, 0.2772], ["Ti", "6i", 0.4978, 0.5022, 0.2719], ["S", "2d", "1/3", "2/3", 0.1562], ["S", "2d", "1/3", "2/3", 0.619], ["S", "6i", 0.167, 0.833, 0.843], ["S", "6i", 0.1673, 0.8327, 0.3846]], "relaxed_in": "r²SCAN+rVV10", "starting_structure": "a calculated one from the Materials Project"}, "ground_state": {"method": "r²SCAN+rVV10", "program": "our DFT code", "energy_above_hull_meV_per_atom": 0, "magnetic_order": "none"}, "notes_on_the_results": {"notes": ["Part of Ti 3d lies far down, among the s bands, which pull its lower mark down to −8.5 eV, and can pull its centre too, which comes out at −3.67 eV, so neither is given as a value.", "Within 1.5 eV of the Fermi level the density of states, per eV and atom and averaged over about 0.1 eV, is highest (2.07) at +1.30 eV. Unaveraged, it is under 0.002, as in a gap or a very light band, from about −0.63 to −0.33 eV."]}, "run_times": {"this_property": ["Our DFT code, r²SCAN+rVV10 single point with density of states, 2 runs (25 atoms, 108 k-points, 726-point k-mesh for the density of states): 50 s each on 16 vCPUs (AMD EPYC).", "Of these, the runs added for the analysis of the shells (methods run: r²SCAN+rVV10) used 13 vCPU-minutes.", "Of these, the runs added for the analysis of the Fermi level (methods run: r²SCAN+rVV10) used 13 vCPU-minutes.", "A calculation may also rest on runs that weren't added for it."]}}